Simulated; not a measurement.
{"formula": "Al5C3N", "space_group": "P6_3/mmc", "property": "point defect", "of": {"defect": "interstitial C"}, "method": {"name": "r²SCAN supercell at one k-point, searched from several starting structures in PBEsol, relaxed in VASP, given its energies by single points in our DFT code, corrected for its size, and set against HSE06's band edges", "program": "VASP 6.6.1 for the supercells' structures, with our DFT code for their energies, our DFT code for the band edges and the permittivity, and pydefect 0.10.1 for the correction", "known_error": "This sort of defect wasn't checked systematically, but donors' levels deeper than 0.1 eV were 0.4 eV from measured ones on average, and anion vacancies' 0.6 eV; formation energies were 0.5 eV off for Schottky and Frenkel pairs, nearly all in halides, and a like calculation of neutral oxygen vacancies was 0.8 eV off. All those tests but the oxygen vacancies' had VASP's energies for the supercells, and not our DFT code's. The cells weren't relaxed again in our DFT code, which would usually change the energies only slightly. A capture's relaxation and emission peak are more sensitive to that."}, "notes": ["Charges from +4 to −2 were calculated, in a supercell of 126 atoms whose images lie 8.8 Å apart. There, at one mean-value k-point, away from Γ, VASP relaxed 38 defect structures with PBEsol, and then, with r²SCAN, the best at each charge that the defect held. A relaxation stops, often at its first step in the second functional, once it is predicted to gain under 4 meV more in the first or 8 meV in the second, and that gain is counted. One that runs out of steps may have up to 50 meV left. The size correction (after Kumagai and Oba) uses a static permittivity of 14 to 25 by axis.", "Aligned by the mean electrostatic potential, HSE06's valence-band top lies 0.53 eV below r²SCAN's, and its conduction-band bottom 0.05 eV below r²SCAN's, whose gap is 1.84 eV with the supercell's settings. Unless it is said below, a deep level stays put while those edges move, so its depth changes by that edge's shift.", "N₂ is taken as no richer than at 1000 K and 1 bar, and all else is at 0 K.", "The remaining notes are on the crystal's structure and ground state.", "A measured crystal that otherwise matches it is reported with a distortion to a lower symmetry, which the calculated one lacks.", "The gap in r²SCAN is typically 20 to 30% too narrow, by our tests."], "caution": "Some of these results are doubtful; see the notes after them.", "values": {"host_band_gap_eV": 2.32, "stable_charges": null, "transition_levels": [{"charges": "+4/+2", "above_valence_band_eV": null, "below_conduction_band_eV": null}, {"charges": "+2/+1", "above_valence_band_eV": null, "below_conduction_band_eV": null}, {"charges": "+1/0", "above_valence_band_eV": 1.07, "below_conduction_band_eV": 1.24}, {"charges": "0/-1", "above_valence_band_eV": 1.59, "below_conduction_band_eV": 0.73}, {"charges": "-1/-2", "above_valence_band_eV": 1.69, "below_conduction_band_eV": 0.63}], "formation_energy_with_fermi_level_at_valence_band_top_eV": {"+4": null, "+3": null, "+2": null, "+1": 2.23, "0": 3.3, "-1": 4.88, "-2": 6.57}, "formation_energy_with_fermi_level_in_mid_gap_eV": null, "growth_for_these_energies": {"favours_the_defect": "most", "chemical_potentials_from_elements_at_0_K_eV": {"C": 0.0}, "in_equilibrium_with": ["the phases into which the crystal would decompose, in its place", "elemental C"]}, "opposite_growth": {"chemical_potentials_from_elements_at_0_K_eV": {"C": -0.51}, "in_equilibrium_with": ["the phases into which the crystal would decompose, in its place", "elemental Al", "solid AlN from the Materials Project"], "adds_to_formation_energy_eV": 0.51}, "unpaired_electrons": {"+4": 0, "+2": 0, "+1": 1, "0": 0, "-1": 1, "-2": 0}, "capture_of_a_carrier": {"charge_before": 1, "captures": "electron", "zero_phonon_line_eV": 1.24, "relaxation_energy_eV": 0.52, "mean_phonon_energy_meV": 103, "huang_rhys_factor": 5.1, "classical_barrier_to_nonradiative_capture_eV": 0.25, "emission_peak_if_radiative_eV": 0.72, "emission_width_at_300_K_eV": 0.56}}, "structure": {"cell": {"a": 3.328, "c": 20.806}, "sites": [["Al", "2c", "1/3", "2/3", 0.25], ["Al", "4e", 0, 0, 0.1541], ["Al", "4f", "1/3", "2/3", 0.0479], ["C", "2a", 0, 0, 0], ["C", "4f", "1/3", "2/3", 0.14], ["N", "2b", 0, 0, 0.25]], "relaxed_in": "r²SCAN", "starting_structure": "a measured one from the Crystallography Open Database"}, "ground_state": {"method": "r²SCAN", "program": "our DFT code", "energy_above_hull_meV_per_atom": 47, "magnetic_order": "none"}, "notes_on_the_results": {"notes": ["The formation energies and levels are from single points in our DFT code with r²SCAN, at the same k-point, on the structures that VASP relaxed: the perfect cell's and the defect's at charges of +4, +3, +2, +1, 0, −1 and −2. The elements' energies are our DFT code's too, as the chemical potentials are. The structures, the spins, the orbitals that decide which states count and the relaxation that follows a capture are VASP's. So are r²SCAN's own gap and band edges above.", "At a charge of +1, with one unpaired electron and 51% of the atoms' spin on two C, it has 1 C at 1.33 Å. At a charge of +4, it has 3 C at 1.51 to 1.54 Å. At a charge of 0, it has 1 C at 1.38 Å. At a charge of −1, with one unpaired electron and 57% of the atoms' spin on two C, it has 1 C at 1.46 Å, and one C atom has moved 0.7 Å away from it. At a charge of −2, it has 1 C at 1.59 Å and 1 Al at 1.93 Å, and one C atom has moved 0.8 Å away from it.", "These energies put the crystal 47 meV per atom above its competing phases of other formulas, so it is taken as level with them, which narrows the chemical potentials' range or fixes them.", "At a charge of +1 the defect can capture an electron from the conduction-band bottom, which frees 1.24 eV. The atoms then move, by 1.4 amu^½ Å in mass-weighted distance, and give 0.52 eV to phonons, so the emission peaks at 0.72 eV. Of that relaxation, 0.09 eV is the correction for the cell's size, mostly for the ions' polarisation beyond it. The motion and its forces are only those within the cell. By the forces that set off that motion, the phonons' mean energy is 103 meV, and so the Huang–Rhys factor is 5.1. That makes the band 0.55 eV wide at half its height in the cold, and 0.56 eV at 300 K. The two states' parabolas cross 0.25 eV up, which is the classical barrier to capture without light. Any error in HSE06's gap passes into these energies. Stiff modes rule the phonons' mean energy, so the Huang–Rhys factor is a lower bound. In our tests in GaN, this method's emission peaks were 0.15 to 0.9 eV too low.", "The closed shell at a charge of +2 came out unstable beside a stable open one, from whose structure it wasn't started. So a lower form or spin of it may have been missed, and its energy and levels aren't settled. That charge may be the lowest in mid-gap, so the energy there isn't settled.", "These numbers aren't settled, and are only for information. The charges that came out stable are +4, +1, 0, −1 and −2.", "The size correction reaches 1.7 eV, so the energy at a charge of +4 is less sure. The charge −1 is stable by only 0.05 eV, which is within this method's error, so it may not be stable at all. Its structure at a charge of +2 isn't described here, and may differ by bonds that are broken or made. Each charge's spin was chosen in PBEsol, at a k-point that splits degenerate levels, so a higher one may be the true one. Only its likeliest places were calculated, so a lower one may have been missed. Only the nearest neighbours are listed, so longer bonds may be left out.", "At one or more charges, the potentials at the distant atoms, on which the correction for the supercell's size is aligned, disagree among themselves. So that correction is unusually uncertain there, and the values that it's likeliest to spoil aren't given.", "The remaining notes are on the crystal's structure and ground state.", "The crystal's relaxation began in space group P6_3mc with 18 atoms in the primitive cell, and ended within 0.03 Å of the higher symmetry of space group P6_3/mmc."]}, "run_times": {"this_property": ["Our DFT code, r²SCAN single point, 9 runs: from 6 s (18 atoms, 98 k-points) to 1.9 min (127 atoms, 1 k-point, spin-polarised, charged cell) on 4 vCPUs, summing to 7.6 min.", "Our DFT code, HSE06 single point with band energies (18 atoms, 98 k-points, bands at 1 k-point): 44 s on 16 vCPUs (AMD EPYC).", "Our DFT code, r²SCAN single point with band energies (18 atoms, 162 k-points, bands at 4 k-points): 10 s on 4 vCPUs (AMD EPYC).", "Our DFT code, r²SCAN DFPT Γ-point phonons, permittivity and Born charges with their ground state (18 atoms, 128 k-points, further k-points of its own for the field's response): 25 s on 16 vCPUs (AMD EPYC).", "pydefect, finite-size charge corrections, 37 runs: 2 to 4 s each on 4 vCPUs, summing to 77 s.", "Its runs, timed or not, include those on the perfect crystal, and any on an element, but not those behind its hull of competing phases."]}}